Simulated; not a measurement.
{"formula": "MgHgSe2", "space_group": "R3m", "property": "Seebeck coefficient against doping and temperature", "of": {"carriers": "holes"}, "method": {"name": "Boltzmann equation at a constant relaxation time, on HSE06's bands with spin–orbit coupling, as our own script fitted them to its levels and r²SCAN's", "program": "The DFT code and BoltzTraP2 26.3.1", "known_error": "In our tests on 16 doped crystals with gaps under 1 eV in r²SCAN, it missed 66 measured coefficients by 20 μV/K in the median, and nine in ten by under 70."}, "notes": ["BoltzTraP2 interpolated the bands from 181 k-points that symmetry leaves distinct, and misses further points near the edges by about 1 meV.", "Each mass is that of one parabolic band with as many holes and the same conductivity or Seebeck coefficient.", "The values without an axis are for grains of all orientations side by side.", "While one sign of carrier conducts, the coefficient depends on how the relaxation time changes with energy, and not on its length. The second set of values has scattering in proportion to the density of states, which in doped crystals missed measurements by more, nearly always falling short, and sometimes had the wrong sign.", "Doping only moves the Fermi level in the static crystal's bands, which is crude at 10²¹ per cm³. Phonon drag and polarons are left out, and whether the crystal can be so doped or so heated isn't calculated.", "The remaining notes are on the crystal's structure and ground state.", "Without spin–orbit coupling, a narrow gap in r²SCAN+rVV10 of a compound of Sb, Te, Hg or Tl can be too wide as well as too narrow."], "caution": "Some of these results are doubtful; see the notes after them.", "values": {"net_doping_per_cm3": [1e+18, 1e+19, 1e+20, 1e+21], "seebeck_coefficient_microvolt_per_K": {"300 K": [437, 250, 118, 39], "600 K": [574, 379, 204, 78], "900 K": [632, 452, 264, 113]}, "seebeck_coefficient_with_scattering_by_density_of_states_microvolt_per_K": {"300 K": [344, 158, 38, 14], "600 K": [469, 275, 112, 36], "900 K": [247, 348, 171, 59]}, "seebeck_coefficient_by_axis_microvolt_per_K": {"a": {"300 K": [436, 249, 117, 39], "600 K": [573, 378, 202, 77], "900 K": [634, 450, 262, 111]}, "c": {"300 K": [463, 273, 128, 45], "600 K": [595, 399, 220, 95], "900 K": [611, 478, 290, 146]}}, "conductivity_over_relaxation_time_1e18_per_ohm_m_s": {"300 K": [0.058, 0.54, 4.0, 27], "600 K": [0.04, 0.39, 3.5, 26], "900 K": [0.034, 0.33, 3.1, 26]}, "conductivity_over_relaxation_time_by_axis_1e18_per_ohm_m_s": {"a": {"300 K": [0.083, 0.77, 5.6, 37], "600 K": [0.057, 0.56, 5.0, 37], "900 K": [0.047, 0.46, 4.4, 35]}, "c": {"300 K": [0.0084, 0.082, 0.7, 5.7], "600 K": [0.0069, 0.069, 0.65, 5.8], "900 K": [0.0067, 0.064, 0.63, 6.0]}}, "undoped_seebeck_coefficient_microvolt_per_K": {"600 K": -614, "900 K": -422}, "undoped_seebeck_coefficient_with_scattering_by_density_of_states_microvolt_per_K": {"600 K": -838, "900 K": -555}, "undoped_seebeck_coefficient_by_axis_microvolt_per_K": {"a": {"600 K": -550, "900 K": -377}, "c": {"600 K": -838, "900 K": -571}}, "undoped_conductivity_over_relaxation_time_1e18_per_ohm_m_s": {"600 K": 0.00021, "900 K": 0.01}, "undoped_conductivity_over_relaxation_time_by_axis_1e18_per_ohm_m_s": {"a": {"600 K": 0.00024, "900 K": 0.012}, "c": {"600 K": 0.00014, "900 K": 0.007}}, "undoped_carriers_of_each_sign_per_cm3": {"600 K": 740000000000000.0, "900 K": 4.1e+16}, "fermi_level_below_the_valence_band_top_eV": {"300 K": [-0.07, 0.0, 0.09, 0.29], "600 K": [-0.21, -0.09, 0.05, 0.28], "900 K": [-0.38, -0.2, -0.01, 0.26]}, "conductivity_mass_in_electron_masses": {"300 K": [0.49, 0.52, 0.71, 1.1], "600 K": [0.7, 0.72, 0.8, 1.1], "900 K": [0.85, 0.85, 0.9, 1.1]}, "seebeck_mass_in_electron_masses": {"300 K": [0.65, 0.68, 0.95, 1.3], "600 K": [0.94, 0.95, 1.1, 1.4], "900 K": [1.1, 1.1, 1.2, 1.4]}, "highest_power_factor_over_relaxation_time_1e10_W_per_m_K2_s": {"300 K": 6.0, "600 K": 17, "900 K": 33}, "doping_at_that_power_factor_per_cm3": {"300 K": 2e+20, "600 K": 4e+20, "900 K": 9e+20}, "seebeck_coefficient_at_that_power_factor_microvolt_per_K": {"300 K": 89, "600 K": 125, "900 K": 119}, "with_a_coefficient_of_at_least_100_microvolt_per_K": {"highest_power_factor_over_relaxation_time_1e10_W_per_m_K2_s": {"300 K": 5.9}, "doping_at_that_power_factor_per_cm3": {"300 K": 2e+20}, "seebeck_coefficient_at_that_power_factor_microvolt_per_K": {"300 K": 100}}, "gap_of_these_bands_eV": 1.0}, "structure": {"cell": {"a": 4.284, "c": 20.745}, "sites": [["Mg", "3a", 0, 0, 0], ["Hg", "3a", 0, 0, 0.4967], ["Se", "3a", 0, 0, 0.3684], ["Se", "3a", 0, 0, 0.876]], "relaxed_in": "r²SCAN+rVV10", "starting_structure": "a calculated one from the Alexandria database"}, "ground_state": {"method": "r²SCAN+rVV10", "program": "dft", "energy_above_hull_meV_per_atom": 36, "magnetic_order": "none"}, "notes_on_the_results": {"notes": ["The bands are r²SCAN's, corrected by a fit to HSE06's own levels at 51 k-points. Near the edges the fit misses a point that is left out of it by about 5 meV, on average.", "The bands have a gap of 1.00 eV, against a gap of 0.58 eV in r²SCAN with spin–orbit coupling.", "Within 0.3 eV of their top, the valence bands have maxima at Γ (one valley) and at Γ (one valley, 0.12 eV lower).", "The undoped crystal's own electrons and holes change the coefficient by 10 μV/K or more up to 10¹⁸ per cm³ at 900 K, and the second set's often at heavier doping and lower temperature too. Those values hang on the gap, and on giving electrons and holes the same relaxation time.", "The undoped values hang on the gap, and the coefficient above all on the assumption that electrons and holes have the same relaxation time. At 600 and 900 K they hold only for a perfect crystal, since a real one's defects can outnumber so few carriers. At 600 K the coefficient can be tens of μV/K off, since the sums count no state over 18 kT from the Fermi level. At 300 K the gap is too wide for the sums to give them.", "The highest power factor is sought among the dopings of 10¹⁷ to 10²¹ per cm³ that give the coefficient the carriers' own sign, and leave the Fermi level within 0.5 eV of the gap. At 300 K its coefficient is under 100 μV/K in size, so the carriers' own conduction of heat would leave a poor thermoelectric."]}, "run_times": {"this_property": ["r²SCAN single point, 2 runs (4 atoms): 5 s (108 k-points) and 9 s (392 k-points) on 4 vCPUs (AMD EPYC).", "r²SCAN single point with band energies, 4 runs (4 atoms, 242 k-points): from 7 s (bands at 12 k-points) to 20 s (bands at 150 k-points) on 4 vCPUs (AMD EPYC), summing to 45 s.", "r²SCAN+SOC single point with band energies, 7 runs (4 atoms, 196 k-points): from 20 s (bands at 10 k-points) to 33 s (bands at 42 k-points) on 4 vCPUs (AMD EPYC), summing to 3.1 min.", "Gaussian-process model of a hybrid's correction to the bands, 3 runs: 2 to 3 s each on 4 vCPUs (AMD EPYC), summing to 7 s.", "HSE06+SOC single point with band energies, 2 runs (4 atoms, 64 k-points, light settings): 75 s (bands at 18 k-points) and 86 s (bands at 23 k-points) on 16 vCPUs (AMD EPYC).", "BoltzTraP2, band interpolation and Boltzmann transport (4 atoms, 8 bands, 181 irreducible k-points): 22 s on 4 vCPUs (AMD EPYC).", "BoltzTraP2, band interpolation and search for valleys (4 atoms, 8 bands, 181 irreducible k-points): 18 s on 4 vCPUs (AMD EPYC).", "Together these used 63 vCPU-minutes."]}}